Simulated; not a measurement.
{"formula": "CuCdPdO4", "space_group": "Imma", "property": "Bader charges", "method": {"name": "r²SCAN+U (U = 3 eV on Cu), with Bader's analysis of the density", "program": "our DFT code", "known_error": "In our tests on over 100 crystals, our DFT code's and VASP's mean charges of an element differed by 0.01 e in the median, and by about 0.3 e at most, in perchlorates, where our DFT code's match a calculation with all the electrons."}, "notes": ["Sites are numbered by element in the order of the structure's list, and are given only where an element's atoms differ by 0.05 e or more.", "A Bader charge is not an oxidation state: in a salt it's usually smaller, and in an alloy it also counts how the atoms share the space.", "Our own script averages the atoms' charges, and gives any maximum of the density on a bond between two like atoms of a non-metal or metalloid to those atoms.", "The remaining notes are on the crystal's structure and ground state.", "In our tests on ten oxides and oxychlorides of divalent Cu, the gap in r²SCAN with a U missed measured ones by 0.4 eV on average, and was from 1.0 too narrow to 0.4 too wide.", "r²SCAN+U can choose the wrong magnetic order, or give one to a crystal that really has none.", "Where Cu is beyond divalent, the gap and the moments can be false: r²SCAN with a U gave both to LaCuO₃, whose films are paramagnetic metals (Wang et al., arXiv:2504.07369, 2025)."], "structure": {"cell": {"a": 5.793, "b": 6.117, "c": 9.525}, "sites": [["Cu", "4c", 0.25, 0.25, 0.25], ["Cd", "4e", 0, 0.25, 0.6584], ["Pd", "4a", 0, 0, 0], ["O", "8h", 0, 0.0377, 0.2099], ["O", "8i", 0.2242, 0.25, 0.9962]], "relaxed_in": "r²SCAN+U (U = 3 eV on Cu)", "starting_structure": "a calculated one from the Alexandria database"}, "values": {"mean_charges_e": {"Cu": 1.22, "Cd": 1.28, "Pd": 1.5, "O": -1.0}, "charges_of_unlike_sites_e": {"O1": -1.05, "O2": -0.95}, "mean_basin_volumes_Å3": {"Cu": 9.8, "Cd": 16.5, "Pd": 11.0, "O": 11.8}}, "ground_state": {"method": "r²SCAN+U", "program": "our DFT code", "energy_above_hull_meV_per_atom": 14, "magnetic_order": "antiferromagnetic"}, "run_times": {"this_property": ["Our DFT code, r²SCAN+U single point with Bader charges (28 atoms, 128 k-points, spin-polarised): 90 s on 16 vCPUs (Intel Xeon)."]}}